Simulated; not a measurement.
{"formula": "BaBi(CO3)2", "space_group": "C2/c", "property": "electric field gradients and quadrupole couplings", "method": {"name": "r²SCAN", "program": "dft", "known_error": "These runs use's own PAW data, which differ from the ground state's."}, "notes": ["Spin–orbit coupling is left out, which can move the gradients at and beside Bi. In our tests it moved some heavy elements' by next to nothing, and Bi's in Bi₂Se₃ by over half."], "caution": "Some of these results are doubtful; see the notes after them.", "values": {"sites": {"Ba": {"Vzz_1e21_V_per_m2": 7.98, "asymmetry": 0.48, "isotope": "137Ba", "quadrupole_coupling_size_MHz": 45.5, "highest_NQR_line_MHz": 23.6}, "Bi": {"Vzz_1e21_V_per_m2": -127, "asymmetry": 0.16, "Vzz_axis": "along c", "isotope": "209Bi", "quadrupole_coupling_size_MHz": 1297, "highest_NQR_line_MHz": 216}, "C": {"Vzz_1e21_V_per_m2": 3.15, "asymmetry": 0.29}, "O1": {"Vzz_1e21_V_per_m2": -11.4, "asymmetry": 0.87, "isotope": "17O", "quadrupole_coupling_size_MHz": 7.06, "highest_NQR_line_MHz": 1.91}, "O2": {"Vzz_1e21_V_per_m2": 10.8, "asymmetry": 0.24, "isotope": "17O", "quadrupole_coupling_size_MHz": 6.67, "highest_NQR_line_MHz": 1.98}, "O3": {"Vzz_1e21_V_per_m2": 10.3, "asymmetry": 0.67, "isotope": "17O", "quadrupole_coupling_size_MHz": 6.37, "highest_NQR_line_MHz": 1.78}}}, "structure": {"cell": {"a": 9.725, "b": 9.336, "c": 6.893, "beta": 106.01}, "sites": [["Ba", "4e", 0, 0.0809, 0.25], ["Bi", "4e", 0, 0.5268, 0.25], ["C", "8f", 0.2326, 0.1205, 0.6646], ["O", "8f", 0.1171, 0.1882, 0.6443], ["O", "8f", 0.142, 0.3263, 0.2513], ["O", "8f", 0.23, 0.0109, 0.0997]], "relaxed_in": "r²SCAN", "starting_structure": "a calculated one from the Alexandria database"}, "ground_state": {"method": "r²SCAN", "program": "dft", "energy_above_hull_meV_per_atom": 91, "magnetic_order": "none"}, "notes_on_the_results": {"notes": ["The gradients are for atoms at rest. Vzz is the tensor's principal value of largest size. A coupling is the size of eQVzz/h, for the isotope's tabulated quadrupole moment Q (Stone, IAEA, INDC(NDS)-0833, 2021, and for Bi arXiv:2503.19488). A site's number counts its element's sites in the structure's order.", "By Löwdin's projections in the DFT code, Bi's p orbital along the axis of Vzz holds 1.04 electrons, and the two across it 0.46 each on average. These counts move charge from anions to cations, so they compare only between sites with like neighbours, and to about 0.03 electron. In our tests such counts followed large changes of a gradient, but not always those of about 10%.", "At Ba, C, O1, O2 and O3, a coarser mesh of k-points may change the gradient by up to a quarter, or by 0.04 × 10²¹ V/m² where it is small.", "Where the asymmetry is near 1, Vzz's sign and axis say little.", "The remaining notes are on the crystal's structure and ground state.", "The ground state's bands, in r²SCAN, touch or overlap only slightly, and that functional can close a real gap."]}, "run_times": {"this_property": ["r²SCAN single point with electric field gradients (20 atoms, 640 k-points): 1.8 min on 4 vCPUs (Intel Xeon).", "r²SCAN single point with electric field gradients on a coarser k-mesh as a check (20 atoms, 320 k-points): 33 s on 4 vCPUs (Intel Xeon).", "r²SCAN single point (20 atoms, 147 k-points): 13 s on 16 vCPUs (AMD EPYC).", "Together these used 13 vCPU-minutes."]}}